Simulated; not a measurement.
{"formula": "KNbS3", "space_group": "P2_1/m", "property": "spin–orbit splittings at the band edges", "method": {"name": "r²SCAN with spin–orbit coupling", "program": "dft", "known_error": "In our tests on 11 semiconductors with no atom heavier than tellurium, r²SCAN's split-off energies were typically 5% under the measured ones (in Carrier and Wei, arXiv:cond-mat/0403409), while its gaps are usually too narrow, and its spin splittings have had only one test against measurement (Sakano et al., arXiv:1205.3005)."}, "notes": ["The bands, and so the gap, were made self-consistent with spin–orbit coupling, with no atom moved.", "The crystal has an inversion, which with time reversal keeps every level twofold, so no band's spins are split.", "Coordinates of k are in the reciprocal axes of the conventional cell."], "caution": "The crystal's structure or ground state is in some doubt; see the notes after the results.", "values": {"r²SCAN_gap_without_the_coupling_eV": 0.7, "r²SCAN_gap_with_the_coupling_eV": 0.7, "valence_top_at": "near k = (0.33, 0, −0.46)", "conduction_bottom_at": "zone-boundary point k = (0, 0, 0.5)", "valence_spin_splitting_meV": 0, "valence_spin_splitting_coefficient_α_eV_Å": 0, "conduction_spin_splitting_meV": 0, "conduction_spin_splitting_coefficient_α_eV_Å": 0}, "structure": {"cell": {"a": 6.406, "b": 6.516, "c": 6.213, "beta": 99.67}, "sites": [["K", "2e", 0.1393, 0.25, 0.3279], ["Nb", "2e", 0.5843, 0.25, 0.9439], ["S", "2e", 0.8857, 0.25, 0.816], ["S", "4f", 0.3716, 0.5098, 0.7467]], "relaxed_in": "r²SCAN+rVV10", "starting_structure": "a guess, made by putting other elements into a known structure and scaling its cell"}, "ground_state": {"method": "r²SCAN+rVV10", "program": "dft", "energy_above_hull_meV_per_atom": 33, "magnetic_order": "none"}, "notes_on_the_results": {"notes": ["Without the coupling, neither edge is a threefold level that lies clear of the other bands, so no split-off energy is given.", "The remaining notes are on the crystal's structure and ground state.", "The crystal's relaxation moved far from the starting structure.", "At its size, the gap in r²SCAN+rVV10 is typically 20 to 40% too narrow, by our tests, and can be under half the real one."]}, "run_times": {"this_property": ["r²SCAN single point, 2 runs (10 atoms): 10 s (36 k-points) and 19 s (150 k-points) on 4 vCPUs (Intel Xeon).", "r²SCAN single point with band energies (10 atoms, 90 k-points, bands at 176 k-points): 12 s on 16 vCPUs (Intel Xeon).", "r²SCAN single point with band energies, 2 runs (10 atoms, 90 k-points): 20 s (bands at 30 k-points) and 21 s (bands at 45 k-points) on 4 vCPUs (Intel Xeon).", "r²SCAN+SOC single point with band energies (10 atoms, 60 k-points, with a search for the band edges over many further k-points): 17 s on 16 vCPUs (Intel Xeon).", "Together these used 12 vCPU-minutes."]}}